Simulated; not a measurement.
{"formula": "La4PtZn3", "space_group": "P4/mmm", "property": "optical response and colour of a metal", "method": {"name": "r²SCAN", "program": "dft", "known_error": "In our tests on 21 metals, its reflectance near 633 nm missed the measured one by 4 percentage points in the median, but by 19 to 28 in copper, TiN and AuAl₂, and in an earlier test by 38 in VN."}, "notes": ["The spectrum is that of independent particles, without local fields or spin–orbit coupling. The free electrons' damping isn't calculated, but taken as 0.1 eV. The transitions between bands are smeared by 0.1 eV, and their lifetimes, which would smooth peaks and dips, are left out.", "A reflectance is a flat surface's at normal incidence, and the colour is that of its mirror reflection in daylight. They and ε are means over polarisations. The film is free-standing and has that mean ε, and the sunlight is AM1.5G. The sphere is far smaller than the wavelength, and a value for a range is a mean over photon energy. The dip is the lowest clear local minimum from 390 to 750 nm, and its place is only rough.", "r²SCAN misplaces the f levels of La, so the transitions from or to them are unreliable.", "The lowest plasmon is taken as the first energy at which ε₁ rises through zero with an ε₂ under 2, or under 5 if that zero is sharp. The strongest peak of energy loss can lie far higher. Over 8 eV ε₁ often grazes zero, so the plasmon can be many eV wide, and another zero could have counted. Its energy hasn't been tested against measurement."], "values": {"unscreened_plasma_energy_of_free_electrons_eV": 3.81, "least_unscreened_plasma_energy_over_polarisations_eV": 2.84, "polarisation_of_plasmon_and_onset": "across c", "lowest_plasmon_eV": 11.73, "interband_onset_eV": null, "reflectance_percent": {"450 nm": 58, "550 nm": 60, "633 nm": 59, "650 nm": 59}, "permittivity_at_633_nm": {"ε1": -4.6, "ε2": 21}, "dip_in_reflectance": {"wavelength_nm": 720, "reflectance_percent": 58}, "interband_ε2": {"0.5 eV": 51, "0.75 eV": 49, "1 eV": 42, "1.25 eV": 25, "1.5 eV": 22, "2 eV": 20, "3 eV": 7.6, "5 eV": 10}, "plasmonic_quality_−ε1/ε2_at_633_nm": 0.23, "colour_CIELAB": {"L*": 82, "a*": -4, "b*": 2, "C*": 5}, "sunlight_absorbed_by_an_opaque_piece_percent": 38, "daylight_through_a_10_nm_film_percent": 23, "width_of_hyperbolic_range_eV": 0.0, "absorption_of_a_small_sphere_in_water_um2_per_um3": {"400 to 700 nm": 22, "700 to 1350 nm": 5.6}, "mean_interband_ε2_from_800_to_2500_nm": 37}, "structure": {"cell": {"a": 3.742, "c": 14.839}, "sites": [["La", "2g", 0, 0, 0.1167], ["La", "2g", 0, 0, 0.3737], ["Pt", "1c", 0.5, 0.5, 0], ["Zn", "1d", 0.5, 0.5, 0.5], ["Zn", "2h", 0.5, 0.5, 0.2506]], "relaxed_in": "r²SCAN", "starting_structure": "a calculated one from the Alexandria database"}, "ground_state": {"method": "r²SCAN", "program": "dft", "energy_above_hull_meV_per_atom": 42, "magnetic_order": "none"}, "notes_on_the_results": {"notes": ["The free electrons' plasma energy is 3.81 eV (4.2 across c and 2.8 along c). The plasmon is given for light polarised across c, where the crystal conducts best. That polarisation's ε₁ first rises through zero at 3.88 eV, but with an ε₂ of 6.5 that is too damped to count as a plasmon. The lowest zero that is sharp, or has little loss, is the plasmon at 11.73 eV.", "Up to 8 eV, the mean ε₂ of the transitions between bands has a local peak of 10 at 5.0 eV. For light polarised across c, the ε₂ of the transitions between bands is already over 1 at 0.3 eV, the lowest energy that is looked at, so no onset is given. A clear window, in which it stays under 1 just above the plasmon, is looked for only where the plasmon lies under 5 eV.", "The absorption of a small sphere of it in water has no strong, clear peak between 0.5 and 5 eV, but rises to 51 μm² per μm³ by 5 eV. The sphere's plasmon needs ε₁ near −3.5 and a small ε₂.", "From 3.88 eV to 4.56 eV, ε₁ is negative for one polarisation and positive for another, and that is the widest of several such stretches. But to count as hyperbolic it has to be larger in size than ε₂ in both, and no such range is 0.05 eV wide. Within that stretch it comes nearest at 4.00 eV, where ε is 0.39 + 7.1i across c and −0.58 + 7.9i along c."]}, "run_times": {"this_property": ["r²SCAN single point with independent-particle optics (8 atoms, 256 k-points, 128-point k-mesh for the optics, 163 bands, k·p interpolation between the k-points): 1.9 min on 4 vCPUs (AMD EPYC)."]}}